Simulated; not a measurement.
{"formula": "Na2CrVSe4", "space_group": "P2/m", "property": "magnetocrystalline anisotropy and orbital moments", "method": {"name": "r²SCAN with spin–orbit coupling, in the projected form, by second variation, without the spins' canting", "program": "dft", "known_error": "Our tests hardly cover such a crystal, and so don't give its error. r²SCAN has no unique form for spins that can tilt. On 60 random magnets with small cells, in the DFT code but with older PAW data and coarser k-meshes, the spin–orbit part in its multicollinear form, which we trust less, differed from the projected form's by a median of 21%, and had the other sign for 6."}, "notes": ["These values belong to the calculated collinear order, which may well not be the real one, and another order would have others.", "The anisotropy field is 2K/M, the magnetic hardness is √(K/μ₀M²), and the bound on the energy product is for a coercivity as large as that field.", "The anisotropy is for 0 K, and includes the dipolar energy. We haven't tested the orbital moments against measurements.", "An element's sites are numbered as they come in the structure.", "The remaining notes are on the crystal's structure and ground state.", "r²SCAN can choose the wrong magnetic order, or give one to a crystal that really has none."], "caution": "Some of these results are doubtful; see the notes after them.", "structure": {"cell": {"a": 6.544, "b": 3.739, "c": 7.155, "beta": 107.68}, "sites": [["Na", "1a", 0, 0, 0], ["Na", "1e", 0.5, 0.5, 0], ["Cr", "1f", 0, 0.5, 0.5], ["V", "1g", 0.5, 0, 0.5], ["Se", "2m", 0.2316, 0, 0.7048], ["Se", "2n", 0.2622, 0.5, 0.294]], "relaxed_in": "r²SCAN", "starting_structure": "a calculated one from the Alexandria database"}, "values": {"anisotropy_constant_MJ_per_m3": 0.13, "anisotropy_energy_meV_per_magnetic_atom": 0.068, "easy_axis": "[0.38 0 1]", "hard_axis": "[1 0 −0.04]", "direction_is_clear_of_the_known_error": null, "anisotropy_field_T": 0.94, "magnetic_hardness_parameter": 1.16, "bound_on_the_energy_product_kJ_per_m3": 24, "spin_magnetisation_T": 0.35, "orbital_moments_μB": {"spins along [0.38 0 1]": {"Cr": 0.004, "V": -0.044, "Se1": 0.007, "Se2": 0.008}, "spins along b": {"Cr": -0.001, "V": -0.033, "Se1": 0.004, "Se2": 0.006}}}, "ground_state": {"method": "r²SCAN", "program": "dft", "energy_above_hull_meV_per_atom": 1, "magnetic_order": "ferromagnetic", "kind_of_order_is_decided_in_this_method": false}, "notes_on_the_results": {"notes": ["These values may be far off, even in sign, since it is an insulator whose V has 2 of one spin's d orbitals, and none of the other's, over 80% full.", "Spin–orbit coupling is added to the collinear state by second variation. In r²SCAN the spin moments within atomic spheres are Cr 2.98, V 1.87, Se1 −0.07, Se2 −0.08 μB. The magnetic atoms are taken to be those of Cr and V. Without spin–orbit coupling, and on a rough k-mesh, the gap is about 0.2 eV.", "The easiest direction comes out as [0.38 0 1]. Spins along b cost 0.068 meV per magnetic atom more, and along [1 0 −0.04], the hardest, 0.216. The barrier between the first two is K = 0.131 MJ/m³, to within about 0.011 from the k-points and their smearing. In our tests on insulators semilocal functionals have missed by as much as this K, so which direction is easiest is in some doubt.", "In meV per magnetic atom, the energy along b less that along [0.38 0 1] is made of +0.098 from spin–orbit coupling in second variation and −0.030 from the dipolar fields between the atoms (without a sample's shape). Half the change in each element's spin–orbit energy is Na +0.000, Cr −0.016, V +0.036, Se +0.083. That splits what two elements cause together equally between them, and would add up to the first part if second order were exact.", "Orbital moments are means over a site's atoms, projected on orthogonalised (Löwdin) atomic orbitals, in second variation, and positive where parallel to the atom's spin.", "The dipolar part is summed over the spin density of the run without spin–orbit coupling. It leaves out each atom's field on itself, taking an atom to be all the points that lie nearest to it. With touching spheres as the atoms, it would be −0.029 meV per magnetic atom, in place of −0.030.", "In its projected form, r²SCAN sees the spin density only along the direction that is being tested, so a tilt of the spins away from that direction has no exchange field. Symmetry lets the spins cant when they lie along some of these directions. The projected form leaves out the energy of that canting, which can exceed the whole anisotropy, and reverse its sign. Second variation in the multicollinear form, which includes canting but can also give an ion a false anisotropy, above all one of spin ½, would make the whole energy along b less that along [0.38 0 1] +0.068 meV per magnetic atom, in place of +0.068.", "The finest k-mesh has 768 points, with a smearing of 0.05 eV. The directions are compared by their free energies at that smearing. The PAW data and the cutoff, of 528 eV, are the defaults of the DFT code.", "The remaining notes are on the crystal's structure and ground state.", "The magnetic order is undecided, since the lowest states are too close to rank with confidence.", "The gap depends on the order: in r²SCAN and on the same k-points, another state, with opposed spins and no net moment, has a gap that is 0.08 eV wider.", "Calculated moments can open a gap as narrow as this crystal's in one that is really a metal, as r²SCAN's do in TaSe₂, though a real gap may also be wider."]}, "run_times": {"this_property": ["r²SCAN single point (8 atoms, 96 k-points, spin-polarised): 57 s on 4 vCPUs (Intel Xeon).", "NumPy and SciPy, dipolar sum over the spin density: 8 s on 4 vCPUs (Intel Xeon).", "r²SCAN single point with force-theorem magnetic anisotropy, continued from the converged state, 2 runs (8 atoms, 96 k-points, 768-point k-mesh for the non-self-consistent bands, spin-polarised): 5.1 to 6.1 min each on 4 vCPUs (Intel Xeon).", "Together these used 49 vCPU-minutes."]}}